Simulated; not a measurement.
{"formula": "BaFeSi4O10", "space_group": "P4/ncc", "property": "the elastic constants, and the bulk, shear and Young's moduli", "method": {"name": "small strains, starting from the crystal as relaxed in r²SCAN+rVV10", "program": "our DFT code", "run_in": "r²SCAN+rVV10", "as_run": ["Our DFT code strained the relaxed crystal, in r²SCAN+rVV10."], "by_quantity": ["bulk modulus: r²SCAN+rVV10, Hill's mean"], "in_general": "The cell is strained slightly along each independent direction, its atoms are relaxed, and the elastic constants are read from the stresses, in the ground state's own method and magnetic order. The moduli are Hill's means for a dense polycrystal at 0 K. They say how a perfect crystal gives at first, and nothing of when it yields or breaks. Our DFT code, VASP or ABINIT gives the forces and stresses, and our own scripts fit the constants to them. Outside our DFT code they also relax the atoms, and they correct VASP's stress for its cutoff."}, "notes": ["Our DFT code strained the relaxed crystal, in r²SCAN+rVV10."], "structure": {"origin_choice": 2, "cell": {"a": 7.52, "c": 16.075}, "sites": [["Ba", "4b", 0.75, 0.25, 0], ["Fe", "4c", 0.25, 0.25, 0.0903], ["Si", "16g", 0.0177, 0.0651, 0.3462], ["O", "8f", 0.5283, 0.4717, 0.25], ["O", "16g", 0.0021, 0.2214, 0.8639], ["O", "16g", 0.0262, 0.1132, 0.0891]], "relaxed_in": "r²SCAN+rVV10", "starting_structure": "a measured one from the Crystallography Open Database"}, "values": {"bulk_modulus_in_GPa": 92, "shear_modulus_in_GPa": 28, "Young's_modulus_in_GPa": 76}, "notes_on_the_results": {"notes": ["Elastic constants in GPa (atoms relaxed under strains of about 1%, x along a and y in the plane of a and b): C₁₁ = 159, C₁₂ = 106, C₁₃ = 64.3, C₃₃ = 96.5, C₄₄ = 20.3, C₆₆ = 46.1.", "A polycrystal, by Hill's mean: bulk modulus 92.3 GPa, shear modulus 27.7 GPa, Young's modulus 75.6 GPa, Poisson's ratio 0.36."]}, "run_times": {"this_calculation": ["Our DFT code, r²SCAN+rVV10 relaxation in a fixed cell for the elastic constants, 5 runs (64 atoms, 32 k-points, spin-polarised): from 65 s (3 steps) to 4.0 min (8 steps) on 16 vCPUs (AMD EPYC), summing to 12 min."]}}